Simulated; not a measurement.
{"material": "amorphous Pr₀.₇La₀.₃O₀.₉₁N₀.₃₉ on GaN", "family": "amorphous insulators on GaN and silicon carbide", "design": {"channel": "GaN", "host": "Pr", "guest": "La", "share": 0.3, "nitrogen": 0.3}, "what": "one periodic stack of partly crystallised Pr₀.₇La₀.₃O₀.₉₁N₀.₃₉ and GaN(0001), with two interfaces", "formula": "Ga120La13Pr30H18N139O45", "method": "Quenched from the melt with the learned potential PET-MAD, and partly relaxed in r²SCAN (our DFT code) with the channel's inner planes held. The barriers use this stack's line-up, HSE06 edges for the channel, and dielectric-dependent PBE0 edges for the vibrating glass. The channel is two mirrored halves, whose backs are capped with hydrogen and face each other across a gap.", "check_against_measurements": {"summary": "Barriers for holes were compared with 18 photoemission values from three groups, mostly of simple oxides on GaN. A change of insulator within one group's values was 0.63 eV off, against 1.03 eV for predicting no change, but among the metal oxides alone it was hardly better than predicting no change. Barriers for electrons failed the same check (1.6 eV off, no better than no change), and oxynitrides, the interface's own dipole and the other properties are unchecked.", "properties": {"barrier for holes": {"bar": "missed, with an error in a change of 0.63 eV, where 0.5 was allowed and predicting no change gives 1.03", "least_change_taken_as_resolved": "0.65 eV"}}, "failed": {"barrier for electrons": "an error in a change of 1.63 eV, against a bar of 0.50 and 1.60 for predicting no change"}}, "known_limit": "Against 12 measured cases on GaN and SiC, ten of this method's conduction edges were within about 0.8 eV, as often high as low. MgO's was about 3 eV too low, and that of an oxide of Al and Ti 1.5 eV too high. So a change in the barrier for electrons between insulators was no better than predicting none. Where our DFT code holds a lanthanide's 4f shell in the core, it uses pslibrary's PAW files with an added f projector. That projector was set by agreement with VASP, so a repeat in VASP isn't wholly independent.", "caveats": ["The learned potential treated Pr as La. DFT has Pr with its 4f shell in the core, so the edges leave out any 4f levels.", "By our own rule, a cell is partly crystallised if its cations' strongest Bragg peak is over half a perfect crystal's. Glassy ones have 0.15 to 0.4 of it, and some lie between.", "The hybrid's gaps of these glasses can miss those of real films by about 2 eV either way. Silica's is 9.9 eV against a measured 8.9 (Afanas'ev and Stesmans, 2000), and MgO's barriers on GaN are 2.3 eV for holes and 0.1 for electrons, against a measured 1.2 and 2.8 (Supardan and colleagues, 2019)."], "quench_ps": 13.8, "partly_crystallised": true, "strongest_bragg_peak_of_the_cations": 0.569, "barriers_ev": {"electrons": 0.715, "holes": -1.037}, "r2scan_gap_at_one_k_point_ev": 0.502, "largest_force_left_ev_angstrom": 0.305, "structure_from_learned_potential": {"lattice_angstrom": [[9.567, 5.524, 0.0], [-9.567, 5.524, 0.0], [0.0, 0.0, 50.035]], "sites_fractional": [["Ga", 0.0169, 0.5034, 0.5593], ["Ga", 0.163, 0.8313, 0.5515], ["Ga", 0.0042, 0.9971, 0.5629], ["Ga", 0.1781, 0.3308, 0.5609], ["Ga", 0.345, 0.6807, 0.551], ["Ga", 0.3466, 0.1581, 0.5631], ["Ga", 0.5095, 0.5065, 0.5552], ["Ga", 0.6666, 0.8382, 0.5651], ["Ga", 0.4966, 0.0212, 0.562], ["Ga", 0.6829, 0.3554, 0.5639], ["Ga", 0.8215, 0.642, 0.5626], ["Ga", 0.8433, 0.1795, 0.5649], ["N", 0.1743, 0.6711, 0.5447], ["N", 0.3287, 0.996, 0.5449], ["N", 0.1767, 0.1617, 0.5497], ["N", 0.3407, 0.5079, 0.5481], ["N", 0.5089, 0.8528, 0.5489], ["N", 0.504, 0.3353, 0.5492], ["N", 0.6732, 0.6748, 0.5479], ["N", 0.8377, 0.0046, 0.5512], ["N", 0.6738, 0.179, 0.5502], ["N", 0.8499, 0.5002, 0.5461], ["N", 0.9901, 0.8224, 0.5497], ["N", 0.0132, 0.3343, 0.5482], ["Ga", 0.1648, 0.665, 0.5057], ["Ga", 0.3352, 0.0016, 0.5066], ["Ga", 0.1679, 0.1648, 0.5097], ["Ga", 0.3327, 0.498, 0.5071], ["Ga", 0.5058, 0.8402, 0.5083], ["Ga", 0.5008, 0.3315, 0.5087], ["Ga", 0.6694, 0.67, 0.5085], ["Ga", 0.834, 0.0018, 0.5107], ["Ga", 0.6696, 0.1697, 0.5102], ["Ga", 0.8345, 0.4994, 0.5082], ["Ga", 0.9953, 0.8321, 0.5084], ["Ga", 0.0002, 0.3319, 0.5091], ["N", 0.0, 0.5, 0.4961], ["N", 0.1667, 0.8333, 0.4961], ["N", 0.0, 0.0, 0.4961], ["N", 0.1667, 0.3333, 0.4961], ["N", 0.3333, 0.6667, 0.4961], ["N", 0.3333, 0.1667, 0.4961], ["N", 0.5, 0.5, 0.4961], ["N", 0.6667, 0.8333, 0.4961], ["N", 0.5, 0.0, 0.4961], ["N", 0.6667, 0.3333, 0.4961], ["N", 0.8333, 0.6667, 0.4961], ["N", 0.8333, 0.1667, 0.4961], ["Ga", 0.0, 0.5, 0.4569], ["Ga", 0.1667, 0.8333, 0.4569], ["Ga", 0.0, 0.0, 0.4569], ["Ga", 0.1667, 0.3333, 0.4569], ["Ga", 0.3333, 0.6667, 0.4569], ["Ga", 0.3333, 0.1667, 0.4569], ["Ga", 0.5, 0.5, 0.4569], ["Ga", 0.6667, 0.8333, 0.4569], ["Ga", 0.5, 0.0, 0.4569], ["Ga", 0.6667, 0.3333, 0.4569], ["Ga", 0.8333, 0.6667, 0.4569], ["Ga", 0.8333, 0.1667, 0.4569], ["N", 0.1667, 0.6667, 0.4442], ["N", 0.3333, 1.0, 0.4442], ["N", 0.1667, 0.1667, 0.4442], ["N", 0.3333, 0.5, 0.4442], ["N", 0.5, 0.8333, 0.4442], ["N", 0.5, 0.3333, 0.4442], ["N", 0.6667, 0.6667, 0.4442], ["N", 0.8333, 1.0, 0.4442], ["N", 0.6667, 0.1667, 0.4442], ["N", 0.8333, 0.5, 0.4442], ["N", 0.0, 0.8333, 0.4442], ["N", 1.0, 0.3333, 0.4442], ["Ga", 0.1667, 0.6667, 0.405], ["Ga", 0.3333, 1.0, 0.405], ["Ga", 0.1667, 0.1667, 0.405], ["Ga", 0.3333, 0.5, 0.405], ["Ga", 0.5, 0.8333, 0.405], ["Ga", 0.5, 0.3333, 0.405], ["Ga", 0.6667, 0.6667, 0.405], ["Ga", 0.8333, 1.0, 0.405], ["Ga", 0.6667, 0.1667, 0.405], ["Ga", 0.8333, 0.5, 0.405], ["Ga", 0.0, 0.8333, 0.405], ["Ga", 1.0, 0.3333, 0.405], ["N", 0.0, 0.5, 0.3922], ["N", 0.1667, 0.8333, 0.3922], ["N", 0.0, 0.0, 0.3922], ["N", 0.1667, 0.3333, 0.3922], ["N", 0.3333, 0.6667, 0.3922], ["N", 0.3333, 0.1667, 0.3922], ["N", 0.5, 0.5, 0.3922], ["N", 0.6667, 0.8333, 0.3922], ["N", 0.5, 0.0, 0.3922], ["N", 0.6667, 0.3333, 0.3922], ["N", 0.8333, 0.6667, 0.3922], ["N", 0.8333, 0.1667, 0.3922], ["Ga", 0.0, 0.5, 0.3531], ["Ga", 0.1667, 0.8333, 0.3531], ["Ga", 0.0, 0.0, 0.3531], ["Ga", 0.1667, 0.3333, 0.3531], ["Ga", 0.3333, 0.6667, 0.3531], ["Ga", 0.3333, 0.1667, 0.3531], ["Ga", 0.5, 0.5, 0.3531], ["Ga", 0.6667, 0.8333, 0.3531], ["Ga", 0.5, 0.0, 0.3531], ["Ga", 0.6667, 0.3333, 0.3531], ["Ga", 0.8333, 0.6667, 0.3531], ["Ga", 0.8333, 0.1667, 0.3531], ["N", 0.1667, 0.6667, 0.3403], ["N", 0.3333, 1.0, 0.3403], ["N", 0.1667, 0.1667, 0.3403], ["N", 0.3333, 0.5, 0.3403], ["N", 0.5, 0.8333, 0.3403], ["N", 0.5, 0.3333, 0.3403], ["N", 0.6667, 0.6667, 0.3403], ["N", 0.8333, 1.0, 0.3403], ["N", 0.6667, 0.1667, 0.3403], ["N", 0.8333, 0.5, 0.3403], ["N", 0.0, 0.8333, 0.3403], ["N", 1.0, 0.3333, 0.3403], ["H", 0.3333, 1.0, 0.32], ["H", 0.1667, 0.1667, 0.32], ["H", 0.3333, 0.5, 0.32], ["H", 0.5, 0.8333, 0.32], ["H", 0.6667, 0.6667, 0.32], ["H", 0.6667, 0.1667, 0.32], ["H", 0.8333, 0.5, 0.32], ["H", 0.0, 0.8333, 0.32], ["H", 1.0, 0.3333, 0.32], ["Ga", 0.002, 0.5027, 0.994], ["Ga", 0.1753, 0.848, 0.9966], ["Ga", 0.9993, 0.9955, 0.0093], ["Ga", 0.1843, 0.3343, 0.9986], ["Ga", 0.3357, 0.6646, 0.0006], ["Ga", 0.3346, 0.1855, 0.0011], ["Ga", 0.4802, 0.4777, 0.0009], ["Ga", 0.6628, 0.826, 0.0087], ["Ga", 0.5024, 0.0022, 0.0003], ["Ga", 0.6673, 0.3307, 0.998], ["Ga", 0.8331, 0.6748, 1.0], ["Ga", 0.8359, 0.1606, 0.9983], ["N", 0.1689, 0.673, 0.01], ["N", 0.3393, 0.0131, 0.012], ["N", 0.1612, 0.1634, 0.0149], ["N", 0.3317, 0.5016, 0.0152], ["N", 0.5001, 0.8351, 0.0136], ["N", 0.5096, 0.3335, 0.0149], ["N", 0.6554, 0.6544, 0.0125], ["N", 0.8311, 0.9945, 0.0143], ["N", 0.6733, 0.1672, 0.0118], ["N", 0.835, 0.5034, 0.01], ["N", 0.0038, 0.831, 0.0138], ["N", 0.0072, 0.3328, 0.0088], ["Ga", 0.1656, 0.6669, 0.0503], ["Ga", 0.3336, 0.0016, 0.0514], ["Ga", 0.1686, 0.169, 0.0538], ["Ga", 0.3331, 0.5004, 0.0531], ["Ga", 0.4971, 0.8334, 0.0532], ["Ga", 0.5022, 0.3332, 0.0529], ["Ga", 0.6651, 0.6619, 0.0528], ["Ga", 0.8331, 0.002, 0.0542], ["Ga", 0.6674, 0.1676, 0.0513], ["Ga", 0.8338, 0.4991, 0.0504], ["Ga", 0.0013, 0.8304, 0.0531], ["Ga", 0.0021, 0.3349, 0.05], ["N", 0.0, 0.5, 0.0647], ["N", 0.1667, 0.8333, 0.0647], ["N", 0.0, 0.0, 0.0647], ["N", 0.1667, 0.3333, 0.0647], ["N", 0.3333, 0.6667, 0.0647], ["N", 0.3333, 0.1667, 0.0647], ["N", 0.5, 0.5, 0.0647], ["N", 0.6667, 0.8333, 0.0647], ["N", 0.5, 0.0, 0.0647], ["N", 0.6667, 0.3333, 0.0647], ["N", 0.8333, 0.6667, 0.0647], ["N", 0.8333, 0.1667, 0.0647], ["Ga", 0.0, 0.5, 0.1038], ["Ga", 0.1667, 0.8333, 0.1038], ["Ga", 0.0, 0.0, 0.1038], ["Ga", 0.1667, 0.3333, 0.1038], ["Ga", 0.3333, 0.6667, 0.1038], ["Ga", 0.3333, 0.1667, 0.1038], ["Ga", 0.5, 0.5, 0.1038], ["Ga", 0.6667, 0.8333, 0.1038], ["Ga", 0.5, 0.0, 0.1038], ["Ga", 0.6667, 0.3333, 0.1038], ["Ga", 0.8333, 0.6667, 0.1038], ["Ga", 0.8333, 0.1667, 0.1038], ["N", 0.1667, 0.6667, 0.1166], ["N", 0.3333, 1.0, 0.1166], ["N", 0.1667, 0.1667, 0.1166], ["N", 0.3333, 0.5, 0.1166], ["N", 0.5, 0.8333, 0.1166], ["N", 0.5, 0.3333, 0.1166], ["N", 0.6667, 0.6667, 0.1166], ["N", 0.8333, 1.0, 0.1166], ["N", 0.6667, 0.1667, 0.1166], ["N", 0.8333, 0.5, 0.1166], ["N", 0.0, 0.8333, 0.1166], ["N", 1.0, 0.3333, 0.1166], ["Ga", 0.1667, 0.6667, 0.1557], ["Ga", 0.3333, 1.0, 0.1557], ["Ga", 0.1667, 0.1667, 0.1557], ["Ga", 0.3333, 0.5, 0.1557], ["Ga", 0.5, 0.8333, 0.1557], ["Ga", 0.5, 0.3333, 0.1557], ["Ga", 0.6667, 0.6667, 0.1557], ["Ga", 0.8333, 1.0, 0.1557], ["Ga", 0.6667, 0.1667, 0.1557], ["Ga", 0.8333, 0.5, 0.1557], ["Ga", 0.0, 0.8333, 0.1557], ["Ga", 1.0, 0.3333, 0.1557], ["N", 0.0, 0.5, 0.1685], ["N", 0.1667, 0.8333, 0.1685], ["N", 0.0, 0.0, 0.1685], ["N", 0.1667, 0.3333, 0.1685], ["N", 0.3333, 0.6667, 0.1685], ["N", 0.3333, 0.1667, 0.1685], ["N", 0.5, 0.5, 0.1685], ["N", 0.6667, 0.8333, 0.1685], ["N", 0.5, 0.0, 0.1685], ["N", 0.6667, 0.3333, 0.1685], ["N", 0.8333, 0.6667, 0.1685], ["N", 0.8333, 0.1667, 0.1685], ["Ga", 0.0, 0.5, 0.2076], ["Ga", 0.1667, 0.8333, 0.2076], ["Ga", 0.0, 0.0, 0.2076], ["Ga", 0.1667, 0.3333, 0.2076], ["Ga", 0.3333, 0.6667, 0.2076], ["Ga", 0.3333, 0.1667, 0.2076], ["Ga", 0.5, 0.5, 0.2076], ["Ga", 0.6667, 0.8333, 0.2076], ["Ga", 0.5, 0.0, 0.2076], ["Ga", 0.6667, 0.3333, 0.2076], ["Ga", 0.8333, 0.6667, 0.2076], ["Ga", 0.8333, 0.1667, 0.2076], ["N", 0.1667, 0.6667, 0.2204], ["N", 0.3333, 1.0, 0.2204], ["N", 0.1667, 0.1667, 0.2204], ["N", 0.3333, 0.5, 0.2204], ["N", 0.5, 0.8333, 0.2204], ["N", 0.5, 0.3333, 0.2204], ["N", 0.6667, 0.6667, 0.2204], ["N", 0.8333, 1.0, 0.2204], ["N", 0.6667, 0.1667, 0.2204], ["N", 0.8333, 0.5, 0.2204], ["N", 0.0, 0.8333, 0.2204], ["N", 1.0, 0.3333, 0.2204], ["H", 0.3333, 1.0, 0.2408], ["H", 0.1667, 0.1667, 0.2408], ["H", 0.3333, 0.5, 0.2408], ["H", 0.5, 0.8333, 0.2408], ["H", 0.6667, 0.6667, 0.2408], ["H", 0.6667, 0.1667, 0.2408], ["H", 0.8333, 0.5, 0.2408], ["H", 0.0, 0.8333, 0.2408], ["H", 1.0, 0.3333, 0.2408], ["La", 0.7225, 0.2851, 0.689], ["Pr", 0.6382, 0.8199, 0.8137], ["O", 0.2277, 0.0714, 0.9119], ["N", 0.7336, 0.5132, 0.5942], ["O", 0.9707, 0.3007, 0.8939], ["La", 0.8448, 0.7881, 0.6226], ["O", 0.9561, 0.1136, 0.8433], ["O", 0.9593, 0.7496, 0.911], ["O", 0.6216, 0.5681, 0.913], ["Pr", 0.9105, 0.4683, 0.6241], ["O", 0.6405, 0.3128, 0.9608], ["O", 0.4472, 0.8706, 0.736], ["O", 0.6761, 0.3001, 0.6405], ["Pr", 0.98, 0.4978, 0.8735], ["Pr", 0.4971, 0.3395, 0.6217], ["O", 0.4503, 0.6173, 0.7944], ["O", 0.5021, 0.1259, 0.7646], ["O", 0.2342, 0.1163, 0.8505], ["O", 0.0124, 0.7362, 0.6369], ["Pr", 0.4072, 0.5092, 0.9335], ["N", 0.8838, 0.9829, 0.9014], ["O", 0.362, 0.7952, 0.6396], ["N", 0.6239, 0.8042, 0.6017], ["Pr", 0.6425, 0.087, 0.6214], ["O", 0.1663, 0.4484, 0.7361], ["O", 0.1962, 0.6834, 0.7691], ["O", 0.2318, 0.9473, 0.7957], ["O", 0.8258, 0.3689, 0.837], ["Pr", 0.8313, 0.0116, 0.6887], ["La", 0.405, 0.1036, 0.9432], ["Pr", 0.4087, 0.8582, 0.6894], ["Pr", 0.2804, 0.1524, 0.6924], ["O", 0.4366, 0.7171, 0.9149], ["La", 0.545, 0.3848, 0.8812], ["Pr", 0.2502, 0.9102, 0.7513], ["Pr", 0.4594, 0.0931, 0.8122], ["N", 0.7593, 0.7384, 0.6762], ["O", 0.2893, 0.1965, 0.7405], ["La", 0.1295, 0.4337, 0.6888], ["N", 0.0028, 0.7592, 0.8439], ["La", 0.8126, 0.7304, 0.752], ["N", 0.4443, 0.1064, 0.5937], ["La", 0.0329, 0.1836, 0.624], ["O", 0.9131, 0.2846, 0.772], ["O", 0.1876, 0.6937, 0.8932], ["La", 0.3793, 0.6393, 0.7502], ["O", 0.5416, 0.3305, 0.7026], ["La", 0.7614, 0.0659, 0.8731], ["N", 0.017, 0.7518, 0.735], ["Pr", 0.8425, 0.277, 0.9332], ["Pr", 0.7859, 0.7516, 0.8783], ["O", 0.466, 0.5232, 0.6423], ["N", 0.6335, 0.8345, 0.8597], ["O", 0.0909, 0.5558, 0.5937], ["N", 0.3361, 0.3286, 0.9737], ["La", 0.0101, 0.9335, 0.938], ["Pr", 0.5168, 0.3405, 0.7548], ["Pr", 0.1173, 0.1924, 0.883], ["Pr", 0.9839, 0.7365, 0.6877], ["O", 0.3656, 0.652, 0.9649], ["O", 0.6148, 0.0168, 0.6675], ["La", 0.6189, 0.9028, 0.9386], ["Pr", 0.5513, 0.5498, 0.691], ["O", 0.4913, 0.9753, 0.9634], ["O", 0.5694, 0.5872, 0.7377], ["Pr", 0.2433, 0.9303, 0.6303], ["O", 0.7811, 0.52, 0.7679], ["O", 0.845, 0.8671, 0.7895], ["N", 0.196, 0.9024, 0.96], ["Pr", 0.9811, 0.5135, 0.7459], ["O", 0.8314, 0.7428, 0.9657], ["N", 0.0854, 0.1964, 0.6942], ["O", 0.382, 0.6358, 0.6946], ["N", 0.9498, 0.4983, 0.6941], ["Pr", 0.3663, 0.4113, 0.8191], ["O", 0.3371, 0.396, 0.8932], ["Pr", 0.3793, 0.6899, 0.8701], ["N", 0.0461, 0.0583, 0.707], ["Pr", 0.2836, 0.5613, 0.6157], ["O", 0.7669, 0.4116, 0.9009], ["Pr", 0.5769, 0.7797, 0.6445], ["O", 0.6337, 0.0731, 0.9128], ["N", 0.5107, 0.3279, 0.8036], ["Pr", 0.084, 0.2161, 0.7473], ["O", 0.2382, 0.9184, 0.6809], ["O", 0.8348, 0.9885, 0.6415], ["N", 0.8592, 0.225, 0.6025], ["O", 0.3405, 0.8654, 0.8456], ["La", 0.1825, 0.8938, 0.8755], ["Pr", 0.0622, 0.0017, 0.8166], ["O", 0.307, 0.1559, 0.644], ["Pr", 0.6819, 0.0866, 0.7574], ["N", 0.6073, 0.5408, 0.8488], ["Pr", 0.9846, 0.3023, 0.8158], ["O", 0.0249, 0.9822, 0.6001], ["O", 0.6237, 0.0161, 0.8037], ["N", 0.7985, 0.1681, 0.717], ["O", 0.1008, 0.4201, 0.6419], ["N", 0.9911, 0.5076, 0.956], ["O", 0.1528, 0.2406, 0.7959], ["La", 0.7453, 0.502, 0.8165], ["O", 0.8158, 0.1023, 0.963], ["Pr", 0.1697, 0.7124, 0.816], ["Pr", 0.7968, 0.5524, 0.939], ["Pr", 0.2053, 0.702, 0.9403], ["O", 0.2312, 0.3462, 0.5968], ["N", 0.166, 0.5139, 0.8396]]}, "structure_after_r2scan": {"lattice_angstrom": [[9.567, 5.524, 0.0], [-9.567, 5.524, 0.0], [0.0, 0.0, 50.035]], "sites_fractional": [["Ga", 0.0146, 0.5025, 0.5591], ["Ga", 0.1713, 0.8273, 0.561], ["Ga", 0.0048, 0.9989, 0.5611], ["Ga", 0.1781, 0.3329, 0.562], ["Ga", 0.3387, 0.6878, 0.5608], ["Ga", 0.344, 0.1572, 0.5626], ["Ga", 0.5057, 0.5076, 0.5563], ["Ga", 0.6643, 0.8393, 0.5639], ["Ga", 0.4923, 0.0181, 0.5605], ["Ga", 0.6773, 0.3538, 0.5638], ["Ga", 0.8216, 0.6399, 0.5608], ["Ga", 0.8391, 0.1767, 0.5649], ["N", 0.1703, 0.668, 0.5451], ["N", 0.3243, 0.9941, 0.545], ["N", 0.1768, 0.1651, 0.5494], ["N", 0.3383, 0.5099, 0.5492], ["N", 0.5062, 0.8514, 0.5485], ["N", 0.502, 0.3365, 0.5489], ["N", 0.6719, 0.6735, 0.5478], ["N", 0.8371, 0.0049, 0.5501], ["N", 0.6707, 0.1782, 0.55], ["N", 0.8453, 0.4949, 0.5456], ["N", 0.9944, 0.8223, 0.5505], ["N", 0.0101, 0.3313, 0.5487], ["Ga", 0.1665, 0.6668, 0.5076], ["Ga", 0.3322, 0.9988, 0.5075], ["Ga", 0.1686, 0.1664, 0.5098], ["Ga", 0.3323, 0.5014, 0.509], ["Ga", 0.5011, 0.8362, 0.5094], ["Ga", 0.5003, 0.3321, 0.509], ["Ga", 0.6689, 0.6697, 0.5087], ["Ga", 0.8333, 0.0012, 0.5105], ["Ga", 0.6684, 0.1688, 0.5102], ["Ga", 0.8347, 0.4989, 0.508], ["Ga", 0.9995, 0.8312, 0.51], ["Ga", 0.0005, 0.332, 0.5097], ["N", 0.0, 0.5, 0.4961], ["N", 0.1667, 0.8333, 0.4961], ["N", 0.0, 0.0, 0.4961], ["N", 0.1667, 0.3333, 0.4961], ["N", 0.3333, 0.6667, 0.4961], ["N", 0.3333, 0.1667, 0.4961], ["N", 0.5, 0.5, 0.4961], ["N", 0.6667, 0.8333, 0.4961], ["N", 0.5, 0.0, 0.4961], ["N", 0.6667, 0.3333, 0.4961], ["N", 0.8333, 0.6667, 0.4961], ["N", 0.8333, 0.1667, 0.4961], ["Ga", 0.0, 0.5, 0.4569], ["Ga", 0.1667, 0.8333, 0.4569], ["Ga", 0.0, 0.0, 0.4569], ["Ga", 0.1667, 0.3333, 0.4569], ["Ga", 0.3333, 0.6667, 0.4569], ["Ga", 0.3333, 0.1667, 0.4569], ["Ga", 0.5, 0.5, 0.4569], ["Ga", 0.6667, 0.8333, 0.4569], ["Ga", 0.5, 0.0, 0.4569], ["Ga", 0.6667, 0.3333, 0.4569], ["Ga", 0.8333, 0.6667, 0.4569], ["Ga", 0.8333, 0.1667, 0.4569], ["N", 0.1667, 0.6667, 0.4442], ["N", 0.3333, 1.0, 0.4442], ["N", 0.1667, 0.1667, 0.4442], ["N", 0.3333, 0.5, 0.4442], ["N", 0.5, 0.8333, 0.4442], ["N", 0.5, 0.3333, 0.4442], ["N", 0.6667, 0.6667, 0.4442], ["N", 0.8333, 1.0, 0.4442], ["N", 0.6667, 0.1667, 0.4442], ["N", 0.8333, 0.5, 0.4442], ["N", 0.0, 0.8333, 0.4442], ["N", 1.0, 0.3333, 0.4442], ["Ga", 0.1667, 0.6667, 0.405], ["Ga", 0.3333, 1.0, 0.405], ["Ga", 0.1667, 0.1667, 0.405], ["Ga", 0.3333, 0.5, 0.405], ["Ga", 0.5, 0.8333, 0.405], ["Ga", 0.5, 0.3333, 0.405], ["Ga", 0.6667, 0.6667, 0.405], ["Ga", 0.8333, 1.0, 0.405], ["Ga", 0.6667, 0.1667, 0.405], ["Ga", 0.8333, 0.5, 0.405], ["Ga", 0.0, 0.8333, 0.405], ["Ga", 1.0, 0.3333, 0.405], ["N", 0.0, 0.5, 0.3922], ["N", 0.1667, 0.8333, 0.3922], ["N", 0.0, 0.0, 0.3922], ["N", 0.1667, 0.3333, 0.3922], ["N", 0.3333, 0.6667, 0.3922], ["N", 0.3333, 0.1667, 0.3922], ["N", 0.5, 0.5, 0.3922], ["N", 0.6667, 0.8333, 0.3922], ["N", 0.5, 0.0, 0.3922], ["N", 0.6667, 0.3333, 0.3922], ["N", 0.8333, 0.6667, 0.3922], ["N", 0.8333, 0.1667, 0.3922], ["Ga", 0.0, 0.5, 0.3531], ["Ga", 0.1667, 0.8333, 0.3531], ["Ga", 0.0, 0.0, 0.3531], ["Ga", 0.1667, 0.3333, 0.3531], ["Ga", 0.3333, 0.6667, 0.3531], ["Ga", 0.3333, 0.1667, 0.3531], ["Ga", 0.5, 0.5, 0.3531], ["Ga", 0.6667, 0.8333, 0.3531], ["Ga", 0.5, 0.0, 0.3531], ["Ga", 0.6667, 0.3333, 0.3531], ["Ga", 0.8333, 0.6667, 0.3531], ["Ga", 0.8333, 0.1667, 0.3531], ["N", 0.1667, 0.6667, 0.3403], ["N", 0.3333, 1.0, 0.3403], ["N", 0.1667, 0.1667, 0.3403], ["N", 0.3333, 0.5, 0.3403], ["N", 0.5, 0.8333, 0.3403], ["N", 0.5, 0.3333, 0.3403], ["N", 0.6667, 0.6667, 0.3403], ["N", 0.8333, 1.0, 0.3403], ["N", 0.6667, 0.1667, 0.3403], ["N", 0.8333, 0.5, 0.3403], ["N", 0.0, 0.8333, 0.3403], ["N", 1.0, 0.3333, 0.3403], ["H", 0.3333, 1.0, 0.32], ["H", 0.1667, 0.1667, 0.32], ["H", 0.3333, 0.5, 0.32], ["H", 0.5, 0.8333, 0.32], ["H", 0.6667, 0.6667, 0.32], ["H", 0.6667, 0.1667, 0.32], ["H", 0.8333, 0.5, 0.32], ["H", 0.0, 0.8333, 0.32], ["H", 1.0, 0.3333, 0.32], ["Ga", 0.9943, 0.4993, 0.9931], ["Ga", 0.1722, 0.8467, 0.995], ["Ga", 0.997, 0.9941, 0.0094], ["Ga", 0.1816, 0.3357, 0.9984], ["Ga", 0.3304, 0.6633, 0.9998], ["Ga", 0.3316, 0.186, 0.9996], ["Ga", 0.4757, 0.478, 0.0003], ["Ga", 0.6614, 0.826, 0.0074], ["Ga", 0.5005, 0.0013, 0.9996], ["Ga", 0.662, 0.3286, 0.9979], ["Ga", 0.8295, 0.6726, 0.9998], ["Ga", 0.8328, 0.1586, 0.9977], ["N", 0.1637, 0.6709, 0.0098], ["N", 0.3364, 0.0127, 0.0113], ["N", 0.159, 0.1631, 0.0146], ["N", 0.3291, 0.5026, 0.0153], ["N", 0.4975, 0.8331, 0.0132], ["N", 0.5045, 0.3328, 0.0145], ["N", 0.6525, 0.6542, 0.0127], ["N", 0.8289, 0.9937, 0.0145], ["N", 0.6709, 0.1665, 0.0119], ["N", 0.8298, 0.5012, 0.0103], ["N", 0.0012, 0.8298, 0.0136], ["N", 0.0036, 0.3317, 0.0089], ["Ga", 0.1646, 0.6666, 0.0496], ["Ga", 0.3333, 0.0019, 0.0506], ["Ga", 0.1685, 0.1691, 0.0533], ["Ga", 0.3329, 0.5007, 0.0528], ["Ga", 0.4966, 0.8331, 0.0525], ["Ga", 0.5016, 0.3331, 0.0524], ["Ga", 0.6643, 0.6618, 0.0524], ["Ga", 0.8327, 0.0018, 0.0539], ["Ga", 0.6671, 0.1674, 0.051], ["Ga", 0.8332, 0.4989, 0.0501], ["Ga", 0.0014, 0.8301, 0.0526], ["Ga", 0.0017, 0.3348, 0.0496], ["N", 0.0, 0.5, 0.0647], ["N", 0.1667, 0.8333, 0.0647], ["N", 0.0, 0.0, 0.0647], ["N", 0.1667, 0.3333, 0.0647], ["N", 0.3333, 0.6667, 0.0647], ["N", 0.3333, 0.1667, 0.0647], ["N", 0.5, 0.5, 0.0647], ["N", 0.6667, 0.8333, 0.0647], ["N", 0.5, 0.0, 0.0647], ["N", 0.6667, 0.3333, 0.0647], ["N", 0.8333, 0.6667, 0.0647], ["N", 0.8333, 0.1667, 0.0647], ["Ga", 0.0, 0.5, 0.1038], ["Ga", 0.1667, 0.8333, 0.1038], ["Ga", 0.0, 0.0, 0.1038], ["Ga", 0.1667, 0.3333, 0.1038], ["Ga", 0.3333, 0.6667, 0.1038], ["Ga", 0.3333, 0.1667, 0.1038], ["Ga", 0.5, 0.5, 0.1038], ["Ga", 0.6667, 0.8333, 0.1038], ["Ga", 0.5, 0.0, 0.1038], ["Ga", 0.6667, 0.3333, 0.1038], ["Ga", 0.8333, 0.6667, 0.1038], ["Ga", 0.8333, 0.1667, 0.1038], ["N", 0.1667, 0.6667, 0.1166], ["N", 0.3333, 1.0, 0.1166], ["N", 0.1667, 0.1667, 0.1166], ["N", 0.3333, 0.5, 0.1166], ["N", 0.5, 0.8333, 0.1166], ["N", 0.5, 0.3333, 0.1166], ["N", 0.6667, 0.6667, 0.1166], ["N", 0.8333, 1.0, 0.1166], ["N", 0.6667, 0.1667, 0.1166], ["N", 0.8333, 0.5, 0.1166], ["N", 0.0, 0.8333, 0.1166], ["N", 1.0, 0.3333, 0.1166], ["Ga", 0.1667, 0.6667, 0.1557], ["Ga", 0.3333, 1.0, 0.1557], ["Ga", 0.1667, 0.1667, 0.1557], ["Ga", 0.3333, 0.5, 0.1557], ["Ga", 0.5, 0.8333, 0.1557], ["Ga", 0.5, 0.3333, 0.1557], ["Ga", 0.6667, 0.6667, 0.1557], ["Ga", 0.8333, 1.0, 0.1557], ["Ga", 0.6667, 0.1667, 0.1557], ["Ga", 0.8333, 0.5, 0.1557], ["Ga", 0.0, 0.8333, 0.1557], ["Ga", 1.0, 0.3333, 0.1557], ["N", 0.0, 0.5, 0.1685], ["N", 0.1667, 0.8333, 0.1685], ["N", 0.0, 0.0, 0.1685], ["N", 0.1667, 0.3333, 0.1685], ["N", 0.3333, 0.6667, 0.1685], ["N", 0.3333, 0.1667, 0.1685], ["N", 0.5, 0.5, 0.1685], ["N", 0.6667, 0.8333, 0.1685], ["N", 0.5, 0.0, 0.1685], ["N", 0.6667, 0.3333, 0.1685], ["N", 0.8333, 0.6667, 0.1685], ["N", 0.8333, 0.1667, 0.1685], ["Ga", 0.0, 0.5, 0.2076], ["Ga", 0.1667, 0.8333, 0.2076], ["Ga", 0.0, 0.0, 0.2076], ["Ga", 0.1667, 0.3333, 0.2076], ["Ga", 0.3333, 0.6667, 0.2076], ["Ga", 0.3333, 0.1667, 0.2076], ["Ga", 0.5, 0.5, 0.2076], ["Ga", 0.6667, 0.8333, 0.2076], ["Ga", 0.5, 0.0, 0.2076], ["Ga", 0.6667, 0.3333, 0.2076], ["Ga", 0.8333, 0.6667, 0.2076], ["Ga", 0.8333, 0.1667, 0.2076], ["N", 0.1667, 0.6667, 0.2204], ["N", 0.3333, 1.0, 0.2204], ["N", 0.1667, 0.1667, 0.2204], ["N", 0.3333, 0.5, 0.2204], ["N", 0.5, 0.8333, 0.2204], ["N", 0.5, 0.3333, 0.2204], ["N", 0.6667, 0.6667, 0.2204], ["N", 0.8333, 1.0, 0.2204], ["N", 0.6667, 0.1667, 0.2204], ["N", 0.8333, 0.5, 0.2204], ["N", 0.0, 0.8333, 0.2204], ["N", 1.0, 0.3333, 0.2204], ["H", 0.3333, 1.0, 0.2408], ["H", 0.1667, 0.1667, 0.2408], ["H", 0.3333, 0.5, 0.2408], ["H", 0.5, 0.8333, 0.2408], ["H", 0.6667, 0.6667, 0.2408], ["H", 0.6667, 0.1667, 0.2408], ["H", 0.8333, 0.5, 0.2408], ["H", 0.0, 0.8333, 0.2408], ["H", 1.0, 0.3333, 0.2408], ["La", 0.6884, 0.261, 0.6891], ["Pr", 0.5956, 0.7994, 0.812], ["O", 0.1763, 0.064, 0.9098], ["N", 0.7299, 0.5113, 0.5933], ["O", 0.9422, 0.291, 0.8958], ["La", 0.849, 0.787, 0.6154], ["O", 0.9159, 0.1086, 0.8441], ["O", 0.9183, 0.7435, 0.9096], ["O", 0.584, 0.5514, 0.9153], ["Pr", 0.8861, 0.4548, 0.6248], ["O", 0.6288, 0.306, 0.9612], ["O", 0.4049, 0.8357, 0.7396], ["O", 0.6502, 0.2863, 0.6411], ["Pr", 0.9379, 0.4732, 0.8748], ["Pr", 0.4695, 0.3209, 0.6229], ["O", 0.4076, 0.5887, 0.7982], ["O", 0.4492, 0.099, 0.7628], ["O", 0.1996, 0.1223, 0.8484], ["O", 0.9985, 0.7294, 0.6387], ["Pr", 0.3677, 0.4927, 0.9313], ["N", 0.8189, 0.9632, 0.9049], ["O", 0.3469, 0.7739, 0.6424], ["N", 0.6278, 0.8098, 0.6006], ["Pr", 0.6169, 0.0808, 0.6191], ["O", 0.112, 0.4297, 0.738], ["O", 0.147, 0.6604, 0.7718], ["O", 0.1744, 0.9307, 0.7941], ["O", 0.7748, 0.3194, 0.8413], ["Pr", 0.809, 0.9836, 0.6895], ["La", 0.4023, 0.0886, 0.9406], ["Pr", 0.4117, 0.8509, 0.6924], ["Pr", 0.2574, 0.14, 0.6941], ["O", 0.3918, 0.7019, 0.913], ["La", 0.5094, 0.3621, 0.883], ["Pr", 0.2122, 0.8744, 0.7509], ["Pr", 0.4015, 0.0628, 0.8104], ["N", 0.7295, 0.7252, 0.6906], ["O", 0.2704, 0.2406, 0.7392], ["La", 0.1006, 0.4214, 0.6907], ["N", 0.9521, 0.7725, 0.8438], ["La", 0.7708, 0.7223, 0.7493], ["N", 0.4424, 0.1141, 0.5933], ["La", 0.0132, 0.1705, 0.6257], ["O", 0.8424, 0.281, 0.775], ["O", 0.1424, 0.682, 0.893], ["La", 0.3322, 0.6049, 0.7529], ["O", 0.5137, 0.3124, 0.7038], ["La", 0.7138, 0.0555, 0.8694], ["N", 0.978, 0.7372, 0.7357], ["Pr", 0.8098, 0.2605, 0.9335], ["Pr", 0.7408, 0.7332, 0.8759], ["O", 0.4519, 0.5148, 0.644], ["N", 0.5902, 0.8207, 0.8583], ["O", 0.0626, 0.5337, 0.5947], ["N", 0.3307, 0.3332, 0.9733], ["La", 0.9719, 0.9306, 0.9361], ["Pr", 0.4913, 0.3309, 0.7546], ["Pr", 0.0813, 0.1848, 0.8821], ["Pr", 0.9518, 0.7157, 0.6892], ["O", 0.3429, 0.6419, 0.9641], ["O", 0.6046, 0.9901, 0.6627], ["La", 0.5972, 0.8864, 0.9321], ["Pr", 0.5127, 0.5308, 0.6939], ["O", 0.4936, 0.9768, 0.9635], ["O", 0.5233, 0.5618, 0.7407], ["Pr", 0.2328, 0.9064, 0.6341], ["O", 0.7404, 0.5136, 0.7692], ["O", 0.8056, 0.8883, 0.7853], ["N", 0.1883, 0.8953, 0.9584], ["Pr", 0.9361, 0.4996, 0.747], ["O", 0.8185, 0.739, 0.9664], ["N", 0.0569, 0.1844, 0.6951], ["O", 0.3469, 0.616, 0.6977], ["N", 0.9089, 0.4767, 0.6959], ["Pr", 0.3286, 0.3744, 0.821], ["O", 0.2964, 0.3884, 0.8902], ["Pr", 0.3263, 0.6791, 0.8672], ["N", 0.0245, 0.0509, 0.7089], ["Pr", 0.2543, 0.5491, 0.6189], ["O", 0.7304, 0.3928, 0.903], ["Pr", 0.5731, 0.7697, 0.6431], ["O", 0.5785, 0.0621, 0.912], ["N", 0.4742, 0.3036, 0.804], ["Pr", 0.0534, 0.1993, 0.7469], ["O", 0.2324, 0.9048, 0.6873], ["O", 0.8424, 0.9481, 0.6437], ["N", 0.8406, 0.2082, 0.6028], ["O", 0.2861, 0.8526, 0.8447], ["La", 0.1321, 0.8817, 0.8758], ["Pr", 0.0127, 0.9913, 0.8155], ["O", 0.2911, 0.1379, 0.6466], ["Pr", 0.6379, 0.0656, 0.7596], ["N", 0.5856, 0.5099, 0.8513], ["Pr", 0.9527, 0.2974, 0.8152], ["O", 0.0177, 0.9926, 0.5983], ["O", 0.5575, 0.9788, 0.8045], ["N", 0.7224, 0.1073, 0.7161], ["O", 0.0644, 0.4029, 0.6438], ["N", 0.9683, 0.4937, 0.9553], ["O", 0.1127, 0.2299, 0.7965], ["La", 0.7004, 0.4551, 0.8166], ["O", 0.8162, 0.0977, 0.9631], ["Pr", 0.1066, 0.7042, 0.8161], ["Pr", 0.7728, 0.5484, 0.9379], ["Pr", 0.1825, 0.6897, 0.9391], ["O", 0.2191, 0.3372, 0.5986], ["N", 0.108, 0.5116, 0.8395]]}, "definitions": "The barrier for holes is the channel's valence edge less the insulator's, and that for electrons is the insulator's conduction edge less the channel's. By our own rule, the glass's valence edge passes over one filled level for every 20 anions, which in oxides usually puts it 0.2 to 0.7 eV under the highest, and with nitrogen can put it further. Its conduction edge passes over up to as many empty levels that are spread over fewer than ten atoms.", "run_times": ["r²SCAN and HSE06 on the channel's crystal in our DFT code (4 atoms): 11 s on 16 vCPUs (Intel Xeon).", "melt, quench and vibrations of the glass with PET-MAD, 6 runs (92 atoms): 854 to 1,510 s each on 4 vCPUs (AMD EPYC, Intel Xeon).", "r²SCAN relaxation of the glass in our DFT code, 6 runs (92 atoms): 516 to 866 s each on 16 vCPUs (AMD EPYC, Intel Xeon).", "levels of the glass in our DFT code, once with HSE06 and twice with dielectric-dependent PBE0, 6 runs (92 atoms): 494 to 630 s each on 16 vCPUs (Intel Xeon).", "melt and quench of the insulator on the channel with PET-MAD, 10 runs (275 atoms): 688 to 1,567 s each on 16 vCPUs (AMD EPYC, Intel Xeon).", "r²SCAN relaxation of the stack in our DFT code, 10 runs (365 atoms): 787 to 1,278 s each on 16 vCPUs (AMD EPYC, Intel Xeon)."]}